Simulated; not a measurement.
{"material": "amorphous B₄₆Si₄₀C₁₄ at 2.492 g/cm³", "nominal_atomic_percent": {"B": 46.0, "C": 14.0, "Si": 40.0}, "how_its_cells_were_made": "Learned potentials (NEPs) cooled 6 melts of about 100 atoms (starting temperature 2900 to 3400 K) at 6.3 to 110 K/ps, at the stated density. Of several coolings of each, the amorphous one of lowest energy was annealed by the learned potential PET-MAD. The amorphous ones were 5 from NEP89 and 1 from the NEP fitted to PBEsol. VASP, in r²SCAN+rVV10 without spin, then relaxed each glass's atoms at 0 K. Springs hindered gas molecules from forming while it was hot. The density is an input. So fast a quench leaves far more dangling bonds than a real film has, and the composition may really crystallise or unmix.", "cell": "Number 4 of 6. One cell's values scatter about the glass's.", "atoms_in_the_cell": {"B": 46, "C": 14, "Si": 40}, "structure": {"method": "A learned potential's quench, last relaxed in r²SCAN+rVV10 by our DFT code.", "cubic_cell_side_angstrom": 10.603, "positions_angstrom": {"B": [[1.8, 8.01, 9.17], [9.6, 6.6, 5.89], [2.64, 8.29, 7.66], [4.61, 8.34, 9.85], [1.29, 0.64, 10.33], [0.47, 9.92, 0.57], [3.02, 10.08, 7.46], [5.94, 3.42, 5.36], [3.58, 9.75, 10.59], [3.86, 9.36, 4.5], [7.38, 4.23, 4.71], [7.63, 9.95, 4.08], [0.35, 8.67, 4.95], [8.13, 8.94, 5.43], [9.83, 4.28, 7.01], [5.2, 3.66, 1.12], [5.85, 4.29, 8.88], [4.93, 0.39, 9.18], [8.67, 5.52, 6.86], [2.52, 0.18, 9.14], [6.53, 8.67, 2.02], [4.36, 8.49, 7.93], [10.49, 0.05, 6.42], [10.28, 5.95, 7.35], [4.22, 3.63, 8.98], [3.4, 7.32, 8.96], [8.85, 4.7, 5.37], [6.38, 0.89, 0.93], [2.14, 2.87, 6.18], [3.33, 8.34, 3.17], [4.56, 2.81, 4.46], [3.75, 3.29, 0.15], [1.54, 9.48, 8.29], [1.93, 9.53, 10.09], [7.42, 0.88, 9.96], [6.42, 4.3, 10.58], [9.44, 7.7, 10.09], [3.94, 0.38, 1.11], [3.36, 1.89, 5.43], [5.16, 1.79, 5.82], [3.79, 7.64, 4.83], [3.01, 8.15, 10.5], [2.93, 3.47, 4.71], [5.02, 6.52, 4.64], [0.74, 5.99, 6.03], [5.4, 2.92, 10.16]], "C": [[7.82, 9.16, 2.7], [0.12, 10.07, 7.84], [3.69, 0.7, 8.3], [5.22, 0.62, 1.94], [5.91, 1.37, 10.01], [9.43, 8.05, 5.25], [5.21, 9.47, 8.9], [0.26, 9.89, 2.15], [0.78, 10.22, 5.21], [9.47, 1.25, 6.21], [9.78, 9.16, 0.01], [6.8, 9.02, 6.29], [7.99, 0.88, 0.86], [7.93, 0.16, 8.68]], "Si": [[1.15, 8.4, 3.02], [0.29, 6.75, 9.04], [6.09, 7.58, 0.41], [9.7, 3.27, 8.87], [2.51, 1.77, 0.81], [5.52, 7.59, 6.46], [2.68, 4.79, 1.22], [8.49, 7.59, 3.51], [7.63, 2.73, 3.46], [2.11, 7.5, 5.9], [2.39, 4.84, 6.54], [8.99, 9.92, 1.5], [5.85, 10.36, 5.19], [1.71, 4.04, 3.28], [8.95, 2.44, 1.51], [8.4, 4.18, 0.07], [8.29, 1.66, 7.64], [0.21, 2.58, 6.56], [9.35, 9.62, 8.92], [4.46, 4.78, 5.33], [0.4, 1.22, 8.68], [7.66, 7.42, 9.3], [6.73, 5.96, 3.79], [9.87, 5.91, 0.45], [5.45, 2.39, 2.69], [10.55, 5.15, 4.35], [6.87, 9.36, 8.14], [2.64, 10.58, 5.5], [3.69, 2.32, 7.51], [3.45, 7.1, 1.57], [6.87, 5.82, 7.8], [0.71, 2.29, 2.22], [8.75, 0.99, 4.48], [0.26, 0.47, 3.57], [5.08, 9.64, 2.92], [3.13, 5.3, 8.76], [6.31, 2.99, 7.26], [5.75, 5.59, 1.59], [1.06, 4.62, 9.99], [10.38, 6.62, 2.54]]}}, "density": {"method": "It's an input.", "g_per_cm3": 2.49}, "pressure": {"method": "The static pressure at that density, in r²SCAN+rVV10 by our DFT code.", "known_error": "It was within 1.5 GPa of VASP's in 19 films. It depends on the quench, and isn't a prediction of a deposited film's stress.", "gpa": -0.6}, "thermal_conductivity": {"method": "Calculated by the harmonic theory of Allen and Feldman, in r²SCAN+rVV10 without spin, by our plane-wave PAW DFT code. That relaxed the cell's atoms again at its volume, to 0.003 eV/Å, and found its force constants by perturbation theory, at 500 eV and the k-point (¼, ¼, ¼). They were interpolated to 4×4×4 wavevectors. The long-ranged forces of the Born charges are left out in this cell, where the filled and empty levels at that k-point, which may be a defect's, lie within 0.5 eV, and the levels there are smeared by 0.05 eV. A mode's diffusivity sums its couplings to the others by the heat flux, and we gave that sum's delta function a Gaussian's standard deviation of 1.5 meV, which is four spacings of the lower half of the modes. The modes have Bose–Einstein statistics, and the structure is frozen at every temperature. Anharmonicity, the long free paths of sound waves, any electrons' heat and a film's interfaces are left out.", "known_error": "It failed its check, and can read far too low. For 17 films of silicon nitride, silicon and carbon at room temperature, it gave a median 0.7 of the measured value, and 0.4 to 1.0 for eight in ten. It told them apart no better than one constant does. Hydrogenated silicon came out at a third of the measured value, and a bulk diamond-like carbon at under a tenth. Three carbon films read 0.8 to 1.5 at room temperature, and 0.4 to 0.9 at 100 K.", "cautions": ["Some of these results are doubtful; see the notes after them."], "at_300_k_w_per_m_k": 0.905, "along_x_y_and_z_at_300_k_w_per_m_k": [0.972, 0.844, 0.899], "by_temperature_w_per_m_k": {"100 K": 0.423, "150 K": 0.623, "200 K": 0.757, "250 K": 0.845, "300 K": 0.905, "400 K": 0.977, "500 K": 1.02, "600 K": 1.04}, "notes_on_the_results": {"cautions": ["In this cell, halving or doubling the Gaussian changes the value at 100 K by 14%."]}}, "run_times": ["r²SCAN+rVV10 relaxation, perturbation theory and Allen–Feldman sums in our DFT code (100 atoms): 401 s on 16 vCPUs (AMD EPYC)."]}